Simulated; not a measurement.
{"formula": "Dy2Au2In", "space_group": "P4/mbm", "property": "surface energy and work function", "of": {"face": "(1 0 0)", "termination": "half a plane of In, with Au at 1.02 Å beneath it as cut"}, "method": {"name": "r²SCAN on a slab", "program": "our DFT code", "known_error": "In our r²SCAN tests, work functions were 0.2 eV too low on average and up to 0.7 (37 faces of 16 crystals), and five elements' mean surface energies within 21% of measurement; compounds' are untested."}, "notes": ["The surface stress is rough: in our test on one face of a metal, it went from 0.8 to 1.9 N/m with the mesh and the thickness.", "The cut leaves half of one plane on each side, and a face that ends in a whole plane can have very different values.", "The cut breaks 13.7 Dy–Au (3.01 Å), 13.7 Dy–In (3.47 Å), 6.8 Au–In (3.11 Å) and 3.4 Au–Au (2.88 Å) bonds per nm², for the two new faces together.", "The slab is bare and stoichiometric. A learned potential (PET-OMat) chose its cut and starting positions, from which r²SCAN relaxed it. A reconstruction may have been missed, and no other thickness was tried.", "The values leave out spin–orbit coupling.", "The remaining notes are on the crystal's structure and ground state.", "Dy is calculated as trivalent, with its 4f electrons held in the core, so their moment and levels are left out. Its PAW file is pslibrary's, regenerated with an added f projector that was set by agreement with VASP.", "The ground state's values with spin–orbit coupling are our DFT code's without it, plus the changes that VASP finds in r²SCAN, since our DFT code can't add it with our PAW files that hold 4f electrons in the core."], "structure": {"cell": {"a": 7.908, "c": 3.7}, "sites": [["Dy", "4g", 0.1694, 0.6694, 0], ["Au", "4h", 0.3714, 0.8714, 0.5], ["In", "2b", 0, 0, 0.5]], "relaxed_in": "r²SCAN", "starting_structure": "a measured one from the Crystallography Open Database", "slab": {"atoms": 40, "thickness_A": 15.8, "surface_cell": {"a": 3.7, "b": 15.82, "gamma": 90.0}}}, "values": {"surface_energy_J_per_m2": 1.22, "work_function_eV": 4.15, "tensile_surface_stress_averaged_over_directions_N_per_m": 1.8, "outer_atoms_move_out_from_slab_middle_A": {"In": -0.25}}, "ground_state": {"method": "r²SCAN", "program": "our DFT code", "energy_above_hull_meV_per_atom": 0, "magnetic_order_without_4f_moments": "none"}, "notes_on_the_results": {"notes": ["Another cut of this face gives 1.22 J/m², as the mean of its two sides."]}, "run_times": {"this_property": ["The learned potential PET-OMat, first guess at the structure, which DFT may not use (10 atoms): 13 s on 4 vCPUs (Intel Xeon).", "The learned potential PET-OMat, screening and relaxations of candidate slabs, 3 runs (at most 112 atoms): from 43 s (1 face) to 3.2 min (10 faces) on 16 vCPUs (AMD EPYC), summing to 4.8 min.", "Our DFT code, r²SCAN relaxation in a fixed cell, 6 runs (cell with vacuum): from 49 s (20 atoms, 50 k-points, 5 steps) to 2.3 min (40 atoms, 30 k-points, 5 steps) on 16 vCPUs (AMD EPYC), summing to 8.2 min.", "Our DFT code, r²SCAN single point, 10 runs: from 17 s (10 atoms, 945 k-points) to 1.9 min (30 atoms, 75 k-points, cell with vacuum) on 16 vCPUs (AMD EPYC), summing to 9.0 min.", "Together these used 5.9 vCPU-hours.", "These runs were for 6 cuts of its faces together."]}}